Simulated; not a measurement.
{"step": "Ir(CH2CHCH2)3* → Ir(CH2CHCH2)2(CH2CCH2)* + H*", "covered_by": "NH*, 14 in the cell, or 7.7 a nm²", "face": "Ir(211)", "about": "Part of a network of reactions for the thermal atomic layer deposition of Ir on itself. The slab was cut from the crystal at rev-vdW-DF2's lattice (a = 3.859 Å), and is 8.5 Å thick, with its lowest 50% of atoms held. It has (111) terraces three atoms wide, between (100) steps. In rev-vdW-DF2's tests of this slab with Cl, CO and an adatom, a finer k-mesh than the energies' moved an energy of adsorption by up to 0.008 eV (0.4%), a wider cell (where the site was the same) by 0.009 eV (0.5%), and more held layers by 0.02 eV (1.2%), where the percentages are of those energies' mean size.", "method": "Plane-wave PAW DFT in our DFT code. rev-vdW-DF2 made the structures and vibrations, from starts that learned potentials proposed, and r²SCAN+rVV10, optB88-vdW and RPBE are single points on those structures. optB88-vdW is close kin to rev-vdW-DF2, so their agreement shows little. RPBE has no dispersion, so it binds large fragments too weakly, to the slab and to each other. A star marks what is adsorbed. Energies are electronic, with no zero-point energy unless they say so. PET-MAD ran with D3 dispersion. The slab is Ir120, with its lowest 60 atoms held, in a cell of 1.82 nm² by 25 Å, with a dipole correction. Its k-mesh is 2×2 shifted for structures and 2×2 shifted for energies, which are extrapolated from a Gaussian smearing of 0.2 eV. Each energy had a search for lower electronic states. rev-vdW-DF2's also tested for a magnet, and the other methods have spin only where it found one. In a bond or a structure the slab's atoms are marked (s) and the layer's (l), and z is from the slab's highest atom under the layer alone. Atoms count as bonded within 1.22 times the sum of their covalent radii plus 0.1 Å, and hollows of different stacking aren't told apart. Wavenumbers are with the slab held still, so by the reduced mass the stretch of a bond to one of its atoms is too low, by up to about half where that atom is much the lighter. The layer is held still too, so the stretch of a heavy atom's bond to one of its light atoms can be several times too low. The layer's copies are spectators, and whatever the equation names is added to them. Every structure has that same count, which stay whole on the slab but are arranged anew, and its energy is taken against the layer alone, as its own search arranged it, which needn't be the lowest way. What is added can squeeze the spectators into the rest of a small cell, which can cost more than on a wide face at this coverage. Only a metal atom that is added, bare or in a complex, may bond to spectators, and not if one of its ligands is their like. Any other bond to one counts as another species, and so as another step. Whether such a layer would form, or last at a process's temperature, isn't tested here. Each reactant and product is at its lowest found, in a cell of its own with the whole layer. But Ir(CH2CHCH2)3* was sought by landing the free molecule, so a lower form may lie behind a barrier. A path may pass through such a form, and the values still count from the given one.", "the_layer_alone_in_rev-vdW-DF2": {"copies_by_their_bonds": {"N to 2 Ir": 7, "N to 3 Ir": 7}}, "search": "The learned potential PET-MAD began 18 scans and 40 guesses with the bonds half made, tried tops in 80 further arrangements of the spectators, and refined the lowest. DFT tried 3 of its lowest paths, and a lower one may exist. Moves between sites, of the spectators too, are taken to be faster than the step.", "known_errors": ["Against 15 barriers of small molecules on Ru, Rh, Ir and NiAl, derived from measurements (three are those of functionals that match molecular beams, one of them RPBE), the mean absolute error was 0.41 eV (46% of the mean size) in rev-vdW-DF2, 0.50 (55%) in r²SCAN+rVV10, 0.35 (39%) in optB88-vdW and 0.16 (18%) in RPBE. On average rev-vdW-DF2 put the 7 from the gas 0.56 eV (77%) too low, the 5 splittings on the surface 0.29 eV (31%) too low and the 3 recombinations 0.28 eV (22%) too high. In rev-vdW-DF2, 29 differences between them of over 0.2 eV (0.87 on average) were 58% off, and 86% had the right sign. So rev-vdW-DF2 missed our pass mark (0.2 eV and 25%, with differences under 50% off and 85% right in sign). RPBE met it. Trends between faces are barely tested. No measured case had a halogen, a precursor or a large ligand, or was on Mo or a silicide.", "In all 26 whole reactions that were checked against tabulated enthalpies (of metal halides, carbonyls and RuO₄), all four methods put the way from the gaseous precursor to the film too far uphill, by a mean 1.6 to 1.9 eV a molecule (47% to 57% of the mean size). Their spread doesn't show this error, and how it's shared among the steps is unknown.", "That check is of clean faces. Among spectators only two values were checked, water's binding among O on Ru and CO's barrier to burning among O on Rh (with 0.44 of a layer, against the measured 0.5), and the mean absolute error was 0.18 eV (20% of the mean size) in rev-vdW-DF2, 0.33 (37%) in r²SCAN+rVV10, 0.18 (21%) in optB88-vdW and 0.27 (30%) in RPBE. These are too few for a pass.", "A lower arrangement may exist. A fragment that is no step's reactant has seldom had such a start.", "Of 161 random states and tops on covered faces, a search twice as long from another seed found one lower by over 0.1 eV for 29 (18%), by 1.12 eV at most, and only a higher one for 25. It found one for 1 of the 2 that had none.", "In 14 random cases with no spin in the narrower cells, VASP's r²SCAN+rVV10 gave the saddles' heights over their two ends within 0.008 eV of this program's on average (1.0% of their mean size), and 0.04 eV at worst."], "outcome": "The top is a saddle that was converged on DFT's forces, with a negative curvature along its mode. DFT relaxations from its two sides gave the structures before and after it. Those could stop at 0.05 eV/Å, so either may be a shelf and no true minimum.", "top_above_the_reactants_eV": {"covered": {"rev-vdW-DF2": 0.76, "r²SCAN+rVV10": 0.8, "optB88-vdW": 0.78, "RPBE": 0.89, "range": "0.13 eV, 16% of their mean size (0.04 eV without RPBE)"}, "clean": {"rev-vdW-DF2": 1.22, "r²SCAN+rVV10": 1.19, "optB88-vdW": 1.36, "RPBE": 1.47}}, "top_above_the_free_molecule_eV": {"covered": {"rev-vdW-DF2": -1.1, "r²SCAN+rVV10": -1.8, "optB88-vdW": -0.95, "RPBE": 2.61, "range": "4.41 eV, 273% of their mean size (0.85 eV without RPBE)", "signs": "differ, but only by RPBE's"}, "clean": {"rev-vdW-DF2": -4.3, "r²SCAN+rVV10": -5.13, "optB88-vdW": -3.97, "RPBE": -1.39}}, "rise_of_the_top_from_the_clean_face_eV": {"rev-vdW-DF2": 3.19, "r²SCAN+rVV10": 3.33, "optB88-vdW": 3.02, "RPBE": 4.0, "range": "0.98 eV, 29% of their mean size (0.31 eV without RPBE)", "signs": "agree"}, "entrance": {"about": "A rough estimate of what it costs to get through the layer. PET-MAD pressed the molecule through the layer onto the slab and lifted it off in several ways, and DFT relaxed only the highest point of the lowest one or two, with the height of its centre held and springs that keep its bonds from stretching far, which can raise it. A point whose layer then moved by over 0.8 Å is passed over, so the easiest way in may be lower. It lay 2.1 Å from the slab. That is no saddle, it includes any rearranging of the layer, and the factor has no entropy. The layer moved by up to 0.4 Å in that relaxation, so a point further in may lie higher.", "above_the_free_molecule_eV": {"rev-vdW-DF2": 0.25, "r²SCAN+rVV10": -0.09, "optB88-vdW": 0.06, "RPBE": 2.45, "range": "2.54 eV, 356% of their mean size (0.34 eV without RPBE)", "signs": "differ"}, "°C": [200, 300, 400], "log10_Boltzmann_factor": {"rev-vdW-DF2": [-2.7, -2.2, -1.9], "r²SCAN+rVV10": [0.0, 0.0, 0.0], "optB88-vdW": [-0.7, -0.5, -0.5], "RPBE": [-26.1, -21.6, -18.4], "range": [26.1, 21.6, 18.4], "range_without_RPBE": [2.7, 2.2, 1.9]}}, "rates": {"about": "By transition-state theory, at kT/h over the highest in free energy of the top and the two sides, with no tunnelling, diffusion or count of equivalent paths. Where two fragments meet, a constant is per site, and is to be multiplied by both coverages. The adsorbate's atoms vibrate harmonically on a rigid slab, with imaginary modes and those under 50 cm⁻¹ raised to that, which understates the entropy of what is loosely bound. They leave out the layer's own vibrations and the entropy of its arrangements. The products apart have no energy here, so no rise to them is counted.", "°C": [200, 300, 400], "forward": {"rev-vdW-DF2_zero_point_change_to_the_top_eV": -0.21, "rev-vdW-DF2_prefactor_over_the_top_at_300_°C_per_s": "2.8e+12", "log10_rate_constant_per_s": {"rev-vdW-DF2": [6.6, 7.6, 8.4], "r²SCAN+rVV10": [6.1, 7.2, 8.1], "optB88-vdW": [6.3, 7.4, 8.2], "RPBE": [5.2, 6.5, 7.4], "range": [1.4, 1.1, 1.0], "range_without_RPBE": [0.5, 0.4, 0.3]}}, "from_the_gas": {"about": "Of an ideal gas that is trapped at every collision, and then either leaves or takes this step, on 15 sites a nm². It assumes a free way to where the path begins, which may be a ready hole in the layer, so the real chance may be orders of magnitude lower, as by the entrance's factor.", "collisions_per_site_and_s_at_10_Pa": [4500.0, 4100.0, 3800.0], "log10_chance_per_collision_if_the_way_in_is_free": {"rev-vdW-DF2": [0.0, 0.0, 0.0], "r²SCAN+rVV10": [0.0, 0.0, 0.0], "optB88-vdW": [0.0, 0.0, -0.3], "RPBE": [-34.5, -29.8, -26.5], "range": [34.5, 29.8, 26.5], "range_without_RPBE": [0.0, 0.0, 0.3]}}}, "in_rev-vdW-DF2": {"apart": {"Ir(CH2CHCH2)3*": "Ir to 5 Ir; C to 1 Ir (×5)"}, "along_the_path": {"before": {"eV_against_the_top_on_the_structures_mesh": -0.5, "parting_C21–H22_Å": 1.11, "bonded": "Ir to 5 Ir; C to 1 Ir (×5)"}, "top": {"eV_against_the_top_on_the_structures_mesh": 0.0, "parting_C21–H22_Å": 1.65, "bonded": "Ir to 5 Ir; C to 1 Ir (×5); H to 1 Ir"}, "after": {"eV_against_the_top_on_the_structures_mesh": -0.13, "parting_C21–H22_Å": 2.26, "bonded": "Ir to 5 Ir; C to 1 Ir (×5); H to 1 Ir"}}, "at_the_top": {"bonds_to_the_slab_Å": {"Ir1–Ir(s)": [2.69, 2.71, 2.72, 2.75, 2.79], "C2–Ir(s)": [2.13], "C10–Ir(s)": [2.15], "C15–Ir(s)": [2.12], "C18–Ir(s)": [2.15], "C21–Ir(s)": [1.98], "H22–Ir(s)": [1.68]}, "own_bonds_Å": {"Ir1–C5": 2.26, "C2–C5": 1.49, "Ir1–C7": 2.18, "C5–C7": 1.41, "Ir1–C13": 2.23, "C10–C13": 1.48, "C13–C15": 1.49, "C18–C21": 1.49, "Ir1–C23": 2.19, "C21–C23": 1.47}, "bader_charge_e": -0.5, "bader_charges_e": {"Ir1": 0.33, "C2": -0.12, "C5": -0.06, "C7": -0.1, "C10": -0.09, "C13": -0.07, "C15": -0.12, "C18": -0.09, "C21": -0.13, "C23": -0.1}, "work_function_eV": {"the_layer_alone": 3.64, "with_it": 3.82}, "wavenumbers_cm-1": "596i 95 114 131 144 163 194 209 247 273 284 292 330 333 396 401 423 450 485 486 500 535 539 598 601 684 686 719 721 769 785 807 875 904 913 944 948 968 970 1012 1020 1027 1044 1062 1069 1081 1087 1133 1165 1169 1173 1231 1278 1349 1356 1360 1389 1408 1440 1458 1604 2856 2863 2875 2894 2915 2933 2934 2946 2977 2994 3005 3011 3059 3086", "to_the_nearest_spectators_Å": ["C10–N(l) 2.56", "H3–N(l) 2.58", "H22–N(l) 2.58"], "structure_Å": "Ir1 0.00 0.00 0.75; C2 0.73 3.23 1.15; H3 1.57 3.66 1.72; H4 -0.11 3.94 1.17; C5 0.30 1.97 1.83; H6 -0.64 2.09 2.37; C7 1.17 0.97 2.32; H8 2.23 1.02 2.07; H9 0.95 0.49 3.27; C10 -2.49 0.47 2.14; H11 -2.32 1.40 2.71; H12 -3.51 0.10 2.35; C13 -1.45 -0.56 2.35; H14 -0.88 -0.50 3.30; C15 -1.98 -1.90 1.97; H16 -1.38 -2.74 2.33; H17 -3.04 -2.05 2.25; C18 3.44 -2.92 1.64; H19 3.05 -3.93 1.81; H20 3.85 -2.53 2.59; C21 2.40 -2.06 1.02; H22 3.29 -0.68 1.15; C23 1.12 -1.67 1.63; H24 1.18 -1.59 2.73; H25 0.43 -2.50 1.36; Ir(s) -0.38 1.46 -1.59; Ir(s) 0.18 -1.21 -1.64; Ir(s) 2.04 0.58 -0.95; Ir(s) -2.48 0.95 0.05; Ir(s) -1.91 -1.70 -0.14; Ir(s) 1.45 3.24 -0.86; Ir(s) 4.98 -2.97 0.12; Ir(s) 2.59 -2.14 -0.95; Ir(s) 4.48 -0.30 0.03; N(l) -3.77 2.25 0.82; N(l) 4.07 3.79 1.15; N(l) 5.00 1.25 1.25"}}, "notes": ["In RPBE the reactant lies above the free molecule at this structure, so barriers and rates from that state mean little there."], "run_times": ["a search for a fragment's layers with the learned potential PET-MAD (200 atoms): 4,865 s on 16 vCPUs (AMD EPYC).", "anneals by molecular dynamics, and relaxations with a learned potential, and not DFT (148 atoms): 34 s on one shared H100.", "relaxations with a learned potential, and not DFT (148 atoms): 1 s on one shared H100.", "rev-vdW-DF2 relaxation of a slab in our DFT code, 4 runs (148 atoms): 391 to 1,111 s each on 16 vCPUs (AMD EPYC, Intel Xeon).", "rev-vdW-DF2 single point on a slab in our DFT code, with a search for lower electronic states, 3 runs (148 to 173 atoms): 69 to 564 s each on 16 vCPUs (AMD EPYC, Intel Xeon).", "a search for a fragment's poses with the learned potential PET-MAD (145 atoms): 1,991 s on 16 vCPUs (Intel Xeon).", "a search for a step's saddles with the learned potential PET-MAD, 2 runs (145 to 173 atoms): 1,901 to 3,066 s each on 16 vCPUs (Intel Xeon).", "a search for a fragment's poses among spectators with the learned potential PET-MAD (173 atoms): 2,338 s on 16 vCPUs (Intel Xeon).", "rev-vdW-DF2 search for a saddle and its ends in our DFT code, with the learned potential PET-MAD choosing the steps (173 atoms): 3,695 s on 16 vCPUs (Intel Xeon).", "r²SCAN+rVV10 single point on a slab in our DFT code, with a search for lower electronic states, 2 runs (148 to 173 atoms): 284 to 381 s each on 16 vCPUs (AMD EPYC, Intel Xeon).", "optB88-vdW single point on a slab in our DFT code, with a search for lower electronic states, 2 runs (148 to 173 atoms): 183 to 261 s each on 16 vCPUs (Intel Xeon).", "RPBE single point on a slab in our DFT code, with a search for lower electronic states, 2 runs (148 to 173 atoms): 83 to 105 s each on 16 vCPUs (AMD EPYC, Intel Xeon).", "rev-vdW-DF2 force constants of an adsorbate by finite differences in our DFT code, 5 runs (173 atoms): 1,171 to 3,696 s each on 16 vCPUs (AMD EPYC, Intel Xeon)."]}